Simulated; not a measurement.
{"formula": "HfZr6Zn5", "space_group": "Immm", "property": "relaxed structure and formation energy", "method": {"name": "r²SCAN", "program": "dft", "known_error": "On alloys and other crystals with few anions or none in our tests, it missed measured formation enthalpies by 0.05 eV per atom and volumes by 1.5% on average. Its competing phases and elements may have used any of our builds. Put on one zero, their energies agreed within 0.13 meV per atom in nine of ten, but about one magnetic run in fifty ended in another state."}, "notes": ["The values with spin–orbit coupling rest on a further run, with no atom moved. All the others leave it out.", "The hull is built from a list of measured and predicted phases of these elements, in the same method. Most of those were relaxed by a learned potential and then loosely by DFT, which in a few left the potential's cell as it was.", "In our tests the cohesive energies of 22 transition metals missed by 0.4 eV per atom on average, and a compound carries its elements' errors in proportion.", "The states at the Fermi level are averaged over about 0.1 eV.", "A label such as Zr1 counts that element's sites, in the structure's order.", "The formation energy is relative to hcp Hf, ω-Zr (lower in r²SCAN than its usual form) and hcp Zn.", "Our list of phases has no other structure of this formula, so none was compared."], "structure": {"cell": {"a": 4.448, "b": 7.688, "c": 13.412}, "sites": [["Hf", "2a", 0, 0, 0], ["Zr", "4h", 0, 0.2303, 0.5], ["Zr", "8l", 0, 0.2589, 0.1685], ["Zn", "2d", 0.5, 0, 0.5], ["Zn", "4i", 0, 0, 0.3246], ["Zn", "4j", 0.5, 0, 0.156]], "relaxed_in": "r²SCAN", "before_relaxation": {"source": "a calculated one from the Alexandria database", "space_group": "Immm", "cell": {"a": 4.437, "b": 7.844, "c": 13.368}, "sites": [["Hf", "2a", 0, 0, 0], ["Zr", "4h", 0, 0.2329, 0.5], ["Zr", "8l", 0, 0.2583, 0.1683], ["Zn", "2d", 0.5, 0, 0.5], ["Zn", "4i", 0, 0, 0.3255], ["Zn", "4j", 0.5, 0, 0.1575]]}}, "values": {"formation_energy_eV_per_atom": -0.196, "energy_above_hull_meV_per_atom": 76, "cohesive_energy_eV_per_atom": 4.18, "band_gap_eV": 0.0, "states_at_fermi_level_per_eV_per_atom": 0.72, "unenhanced_sommerfeld_coefficient_mJ_per_K2_per_mol_of_atoms": 1.7, "density_g_per_cm3": 7.62, "volume_Å3_per_atom": 19.11, "magnetic_order": "none", "formation_energy_with_spin_orbit_eV_per_atom": -0.197, "band_gap_with_spin_orbit_eV": 0.0, "states_at_fermi_level_with_spin_orbit_per_eV_per_atom": 0.72, "dimensions_of_bonding": 3, "is_polar": false, "nearest_neighbours_Å": {"Zr–Zn": 2.84, "Hf–Zr": 3.01}, "neighbours": {"Hf": "8 Zr (4 at 3.01 and 4 at 3.04 Å) and 4 Zn at 3.05 Å [cuboctahedron]", "Zr1": "6 Zn (2 at 2.84, 2 at 2.94 and 2 at 2.95 Å), 2 Hf at 3.04 Å and 5 Zr (4 at 3.17 and 1 at 3.54 Å)", "Zr2": "7 Zn at 2.89 to 3.00 Å, 1 Hf at 3.01 Å and 5 Zr (2 at 3.12, 2 at 3.17 and 1 at 3.71 Å)", "Zn1": "8 Zr (4 at 2.84 and 4 at 2.92 Å) and 4 Zn at 3.24 Å", "Zn2": "8 Zr (2 at 2.89, 4 at 2.90 and 2 at 2.94 Å) and 4 Zn (2 at 3.17 and 2 at 3.24 Å) [cuboctahedron]", "Zn3": "8 Zr (2 at 2.95, 4 at 2.99 and 2 at 3.00 Å), 2 Hf at 3.05 Å and 2 Zn at 3.17 Å [cuboctahedron]"}, "lowest_mixture_of_other_formulas": [{"formula": "ZrZn", "space_group": "Pm-3m", "share_of_atoms": 0.8, "formation_energy_eV_per_atom": -0.322, "structure_is_from": "the Materials Project"}, {"formula": "HfZr2", "space_group": "P6/mmm", "share_of_atoms": 0.15, "formation_energy_eV_per_atom": -0.03, "structure_is_from": "OQMD"}, {"formula": "Hf2Zn", "space_group": "I4/mmm", "share_of_atoms": 0.05, "formation_energy_eV_per_atom": -0.202, "structure_is_from": "the Materials Project"}], "energy_above_that_mixture_meV_per_atom": 76}, "notes_on_the_results": {"notes": ["DFT reaches this structure both by itself and after a learned potential has taken the relaxation's first steps. No distortion of lower symmetry was looked for, except any that an order of spins or orbitals brings, so the crystal may be unstable against one.", "No lower state came from starting with parallel or opposed spins."]}, "run_times": {"relaxation_and_ground_state": ["The learned potential PET-MAD, first guess at the structure, which DFT may not use (12 atoms): 13 s on 4 vCPUs (AMD EPYC).", "r²SCAN single point, 10 runs (12 atoms): from 11 s (135 k-points, light settings) to 40 s (135 k-points, spin-polarised, light settings) on 4 vCPUs, summing to 3.9 min.", "r²SCAN single point, 3 runs: from 12 s (12 atoms, 432 k-points) to 34 s (24 atoms, 72 k-points, spin-polarised, light settings) on 16 vCPUs (AMD EPYC), summing to 66 s.", "r²SCAN relaxation, 3 runs (12 atoms): from 11 s (192 k-points, 4 steps) to 29 s (160 k-points, spin-polarised, 6 steps) on 16 vCPUs (AMD EPYC), summing to 69 s.", "r²SCAN relaxation (12 atoms, 72 k-points, 4 steps): 18 s on 4 vCPUs (AMD EPYC).", "r²SCAN single point with band energies (12 atoms, 225 k-points, bands at 176 k-points): 15 s on 16 vCPUs (AMD EPYC).", "r²SCAN single point with density of states (12 atoms, 135 k-points, 1,080-point k-mesh for the density of states): 12 s on 16 vCPUs (AMD EPYC).", "r²SCAN+SOC single point with density of states (12 atoms, 135 k-points, 1,080-point k-mesh for the density of states): 50 s on 16 vCPUs (AMD EPYC).", "Together these used 74 vCPU-minutes."]}}